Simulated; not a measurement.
{"formula": "Nd6PuO12", "space_group": "R-3", "property": "refractive index and optical absorption", "method": {"name": "r²SCAN by independent particles, moved to HSE06's gap, without excitons, local fields, phonons or spin–orbit coupling", "program": "our DFT code", "known_error": "We have no test on magnets or with 4f electrons held in the core, and in our tests on 54 other crystals with direct gaps over 1.2 eV, it missed the refractive index measured below the gap by 3% on average."}, "notes": ["Spin–orbit coupling, which is left out, splits a partly filled f shell, and may change the gap and this spectrum markedly.", "The onsets share the error of HSE06's gap. We have no test on such magnets, and in our tests on four magnetic dioxides of actinides HSE06 missed the measured gap by 0.3 eV on average.", "Coordinates of k are in the reciprocal axes of the conventional cell.", "The remaining notes are on the crystal's structure and ground state.", "Nd is calculated as trivalent, with its 4f electrons held in the core, so their moment and levels are left out. Its PAW file is pslibrary's, regenerated with an added f projector that was set by agreement with VASP.", "A partly filled 5f shell has several states in r²SCAN, and a calculation can end in one that is up to 0.1 eV per atom above the lowest, with another gap and another ranking of the magnetic orders.", "r²SCAN puts the filled 5f levels of plutonium too high and the empty ones too low, so the real gap may be much wider than r²SCAN's, as it was by 1.5 to 2 eV in our tests of three dioxides.", "With spin–orbit coupling a gap in r²SCAN is usually too narrow, so it needn't be nearer the real one than the gap without.", "The ground state's values with spin–orbit coupling are our DFT code's without it, plus the changes that VASP finds in r²SCAN, since our DFT code can't add it with our PAW files that hold 4f electrons in the core.", "r²SCAN can choose the wrong magnetic order, or give one to a crystal that really has none."], "caution": "Some of these results are doubtful; see the notes after them.", "structure": {"cell": {"a": 10.28, "c": 9.793}, "sites": [["Nd", "18f", 0.0433, 0.2547, 0.6435], ["Pu", "3a", 0, 0, 0], ["O", "18f", 0.0353, 0.2245, 0.4018], ["O", "18f", 0.0417, 0.1914, 0.8917]], "relaxed_in": "r²SCAN", "starting_structure": "a calculated one from the Alexandria database"}, "values": {"refractive_index_at_long_wavelengths": 2.03, "electronic_permittivity": 4.11, "refractive_index_at_589_nm": 2.08, "refractive_index_at_589_nm_by_polarisation": {"across c": 2.1, "along c": 2.05}, "birefringence_at_long_wavelengths": 0.049, "birefringence_at_589_nm": 0.056, "abbe_number": null, "onset_of_direct_absorption_at_1_per_μm_eV": 3.34, "onset_above_band_gap_eV": 0.63, "onset_of_direct_absorption_at_10_per_μm_eV": 4.25, "direct_absorption_at_589_nm_per_μm": 0, "efficiency_of_an_ideal_solar_cell_0.5_μm_thick_by_direct_absorption_percent": 2.5}, "ground_state": {"method": "r²SCAN", "program": "our DFT code", "energy_above_hull_meV_per_atom": 0, "magnetic_order_without_4f_moments": "ferromagnetic", "kind_of_order_is_decided_in_this_method": false}, "notes_on_the_results": {"notes": ["Every transition is moved up by 1.71 eV, which makes the least direct gap 2.72 eV, as in HSE06. That is also its band gap, to within 0.02 eV.", "The transition across r²SCAN's least direct gap, at the zone-boundary point k = (0.5, 0, 0.5), is forbidden or nearly so: its Kane energy 2|p|²/m is under 0.01 eV. No transition at that point up to 3.0 eV higher has a mean Kane energy of 1 eV.", "Direct absorption that is under 1 per μm, but can still matter in a thick piece, begins at the least direct gap of 2.72 eV.", "Some polarisation reaches 1 per μm at 2.76 eV, but from 2.82 to 3.31 eV none does, and only at 3.37 eV do they all. By axis, it is first reached at 3.34 eV across c and 3.37 eV along c. In between, the strongest absorption falls back to 0.00 per μm, at 3.03 eV.", "Up to 10 eV, the mean ε₂, smoothed by 0.1 eV, has peaks of 1.7 at 5.1 eV and 4.0 at 8.2 eV.", "The mean index rises by 0.0455 from 656 to 486 nm, for an Abbe number of 23.7, which doesn't count, since the crystal absorbs at or near those wavelengths.", "Sunlight (AM1.5G) offers 3.9 mA/cm² above the band gap of 2.71 eV, of which a film 500 nm thick on a mirror, with no reflection at its front, absorbs 1.2. With only the radiative loss of a perfect absorber with that gap, a film's efficiency would be 2.5%. That is as uncertain as the absorption near the edge.", "The shift exceeds the gap that it corrects, so the strength of the absorption near the edge is uncertain. Where that absorption is strong, the index is uncertain too, even at long wavelengths. In a magnet one shift for all transitions is crude, and those within an ion's own shell, which colour many such crystals, are missing. Its magnetic order, with its orbitals, has less symmetry than the given structure, and so adds to any difference between polarisations. Domains, or warmth, would average that part out. With Pu, spin–orbit coupling could lower the edge by anything from almost nothing to about 1.2 eV, and no value from this spectrum is corrected for that. If p, d or f levels of Pu form a band edge, spin–orbit coupling mixes them, which can brighten a weak or forbidden transition, though not one that parity forbids, and can shrink the spread between polarisations. The 4f electrons of Nd are held in the core, so every transition from or to them is missing, and the real crystal can absorb light below these onsets. r²SCAN misplaces the f levels of Pu, so the transitions from or to them are unreliable.", "The order of its spins splits polarisations that the given structure makes alike, so the spread of the onsets is unsure, and the birefringence may owe something to that order.", "A weaker band lies below the main absorption, and the onset at 1 per μm may be either's.", "The remaining notes are on the crystal's structure and ground state.", "The ground state's moments on plutonium are the spins alone, without the orbital moments that spin–orbit coupling brings. The real moments on plutonium, and their order, may be quite different, or they may vanish.", "The magnetic order is undecided, since the lowest states are too close to rank with confidence.", "A distortion to a lower symmetry strains the crystal by up to 0.2% and shifts atoms by up to 0.02 Å, which is averaged out in the structure that is given.", "The ground state's band edges weren't searched for again with spin–orbit coupling, so its gap with that may be too wide."]}, "run_times": {"this_property": ["Our DFT code, HSE06 single point with band energies, 2 runs (19 atoms, 3×3×3 k-mesh, bands at 7 k-points, spin-polarised): 14 to 22 min each on 16 vCPUs (Intel Xeon).", "Our DFT code, PBEsol+U single point, 2 runs (19 atoms, 12 k-points, spin-polarised): 28 to 40 s each on 4 vCPUs (Intel Xeon).", "Our DFT code, PBEsol+U search for the lowest filling of the orbitals (19 atoms, 12 k-points, spin-polarised, light settings): 2.3 min on 4 vCPUs (Intel Xeon).", "Our DFT code, r²SCAN single point with independent-particle optics, 2 runs (19 atoms, 144 k-points, spin-polarised): 1.9 min (1 k-point for the optics, 68 empty bands) and 30 min (104 empty bands, k·p interpolation between the k-points) on 16 vCPUs (Intel Xeon).", "Together these used 18 vCPU-hours."]}}